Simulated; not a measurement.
{"formula": "Ra2LaPtO6", "space_group": "Fm-3m", "property": "relaxed structure and formation energy", "method": {"name": "r²SCAN", "program": "our DFT code", "known_error": "On oxides and halides in our tests, it missed measured formation enthalpies by 0.07 eV per atom and volumes by 1% on average."}, "notes": ["A learned potential took the relaxation's first steps, and DFT finished it. No distortion of lower symmetry was looked for, except any that an order of spins or orbitals brings, so the crystal may be unstable against one.", "The values with spin–orbit coupling rest on a further run, with no atom moved and the spins started along c. All the others leave it out. In our tests on six compounds, our DFT code and VASP differed by 0.01 eV per atom on average in the coupling's effect on the formation energy.", "The hull is built from a list of measured and predicted phases of these elements, in the same method. Most of those were relaxed by a learned potential and then loosely by DFT, which in a few left the potential's cell as it was.", "In our tests the cohesive energies of 22 transition metals missed by 0.4 eV per atom on average, and a compound carries its elements' errors in proportion.", "The states at the Fermi level are averaged over about 0.1 eV.", "The formation energy is relative to bcc Ra, double hcp La, fcc Pt and O₂ molecules.", "Our list of phases has no other structure of this formula, so none was compared.", "Nearly all the compounds of Ra from which the hull is built are copies of like elements' compounds, so a missing competing phase is likelier than usual.", "Radium has no stable isotope, so this crystal is radioactive.", "Without a U, r²SCAN can turn an insulating oxide or halide with moments into a metal.", "The magnetic orders were compared without spin–orbit coupling, which is strong on Pt, and can change which is lowest.", "r²SCAN can give a metal moments that are too large, or that the real one lacks, and can choose the wrong order."], "caution": "Some of these results are doubtful; see the notes after them.", "values": {"formation_energy_eV_per_atom": -2.374, "energy_above_hull_meV_per_atom": 0, "cohesive_energy_eV_per_atom": 5.33, "band_gap_eV": 0.0, "states_at_fermi_level_per_eV_per_atom": 0.56, "unenhanced_sommerfeld_coefficient_mJ_per_K2_per_mol_of_atoms": 1.33, "density_g_per_cm3": 9.02, "volume_Å3_per_atom": 16.24, "magnetic_order": "ferromagnetic", "kind_of_order_is_decided_in_this_method": true, "net_moment_μB_per_formula_unit": 1.0, "formation_energy_with_spin_orbit_eV_per_atom": -2.392, "band_gap_with_spin_orbit_eV": 0.0, "states_at_fermi_level_with_spin_orbit_per_eV_per_atom": 0.46, "dimensions_of_bonding": 3, "is_polar": false, "nearest_neighbours_Å": {"Pt–O": 1.99, "La–O": 2.34, "Ra–O": 3.07}, "neighbours": {"Ra": "12 O at 3.07 Å [RaO₁₂ cuboctahedron]", "La": "6 O at 2.34 Å [LaO₆ octahedron]", "Pt": "6 O at 1.99 Å [PtO₆ octahedron]", "O": "1 Pt at 1.99 Å, 1 La at 2.34 Å and 4 Ra at 3.07 Å"}, "shortest_distances_of_other_pairs_Å": {"Ra–La": 3.75, "Ra–Pt": 3.75}, "lowest_mixture_of_other_formulas": [{"formula": "RaPtO3", "space_group": "P6_3mc", "share_of_atoms": 0.333, "formation_energy_eV_per_atom": -1.671, "structure_is_by_analogy": true}, {"formula": "Ra5Pt2O9", "space_group": "P321", "share_of_atoms": 0.267, "formation_energy_eV_per_atom": -2.054, "structure_is_by_analogy": true}, {"formula": "La2O3", "space_group": "P-3m1", "share_of_atoms": 0.25, "formation_energy_eV_per_atom": -3.683, "structure_is_from": "the Materials Project"}, {"formula": "RaO2", "space_group": "I4/mmm", "share_of_atoms": 0.15, "formation_energy_eV_per_atom": -1.966, "structure_is_by_analogy": true}], "energy_above_that_mixture_meV_per_atom": -54}, "structure": {"cell": {"a": 8.66}, "sites": [["Ra", "8c", 0.25, 0.25, 0.25], ["La", "4a", 0, 0, 0], ["Pt", "4b", 0.5, 0.5, 0.5], ["O", "24e", 0.2707, 0, 0]], "relaxed_in": "r²SCAN", "before_relaxation": {"source": "a guess, made by putting other elements into another crystal's structure, with its cell estimated from like compounds, by learned potentials and a fit to DFT's volumes", "space_group": "Fm-3m", "cell": {"a": 8.698}, "sites": [["Ra", "8c", 0.25, 0.25, 0.25], ["La", "4a", 0, 0, 0], ["Pt", "4b", 0.5, 0.5, 0.5], ["O", "24e", 0.27, 0, 0]]}}, "notes_on_the_results": {"notes": ["Through its 12 O, Ra shares faces with 6 Ra, 4 La and 4 Pt, and corners with 12 Ra. Through its 6 O, La shares faces with 8 Ra, and corners with 6 Pt. Through its 6 O, Pt shares faces with 8 Ra, and corners with 6 La.", "The relaxed crystal is itself among the listed phases, one built by analogy with a form of Ba₂PrPtO₆.", "The Pt ions lie on a symmetry axis and, by a rough count from the net moment, may have their d level partly filled. Uniform strains that split it led to no clearly lower state, but no run started from a Jahn–Teller distortion that alternates from ion to ion. So r²SCAN could have missed a gap that needs such a distortion, or an order of the orbitals or charges.", "Spin–orbit coupling takes its largest spin moment from 0.35 to 0.20 μB."]}, "run_times": {"relaxation_and_ground_state": ["The learned potential PET-MAD, first guess at the structure, which DFT may not use (10 atoms): 14 s on 4 vCPUs (AMD EPYC).", "Our DFT code, r²SCAN single point, 11 runs: from 4 s (10 atoms, 6×6×6 k-mesh, light settings) to 46 s (10 atoms, 8×8×8 k-mesh, spin-polarised) on 4 vCPUs, summing to 2.7 min.", "Our DFT code, r²SCAN single point, 4 runs (spin-polarised): from 18 s (20 atoms, 108 k-points, light settings) to 3.0 min (40 atoms, 128 k-points) on 16 vCPUs, summing to 4.9 min.", "Our DFT code, r²SCAN relaxation (10 atoms, 6×6×6 k-mesh, spin-polarised, 5 steps): 35 s on 16 vCPUs (Intel Xeon).", "Our DFT code, r²SCAN single point with band energies (10 atoms, 8×8×8 k-mesh, bands at 68 k-points, spin-polarised): 11 s on 16 vCPUs (AMD EPYC).", "Our DFT code, r²SCAN single point with band energies (10 atoms, 8×8×8 k-mesh, bands at 12 k-points, spin-polarised): 48 s on 4 vCPUs (Intel Xeon).", "Our DFT code, r²SCAN single point with density of states (10 atoms, 5×5×5 k-mesh, 10×10×10 k-mesh for the density of states, spin-polarised): 14 s on 4 vCPUs (AMD EPYC).", "Our DFT code, r²SCAN+SOC single point with density of states (10 atoms, 5×5×5 k-mesh, 10×10×10 k-mesh for the density of states): 95 s on 16 vCPUs (Intel Xeon).", "Together these used 2.2 vCPU-hours."]}}